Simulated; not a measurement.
{"formula": "LiFeMoO4Cl", "space_group": "P2_1/m", "property": "effective masses", "method": {"name": "r²SCAN+U without spin–orbit coupling or phonons, as the bare bands' conductivity masses, averaged over each edge's carriers at 300 K", "program": "The DFT code and BoltzTraP2 26.3.1"}, "notes": ["A carrier's mass is the harmonic mean over directions.", "The distance to the next band is the least at one k-point, among the states within 0.1 eV of the edge.", "The moments are held in their order, which a real crystal may have lost at 300 K. Another order, even of nearly the same energy, can halve or double a heavy mass.", "Values are capped at 50 mₑ. A heavier mass is only rough, and the interpolation's noise can make it far too light.", "These masses can depend strongly on the U, and with the same U two codes differed by a quarter in one of our tests. Real carriers in such a crystal may hop as small polarons, which are left out.", "The remaining notes are on the crystal's structure and ground state.", "In our tests on oxides, the gap in r²SCAN with a U missed measured ones by 0.5 eV on average, and was about as often too wide as too narrow.", "r²SCAN+U can choose the wrong magnetic order, or give one to a crystal that really has none."], "caution": "Some of these results are doubtful; see the notes after them.", "values": {"electron_mass_mₑ": 3.7, "electron_masses_by_direction_mₑ": {"along b": 2.4, "along c": 2.5, "normal to the bc plane": "over 50"}, "electron_density_of_states_mass_mₑ": 7.0, "effective_density_of_conduction_states_at_300_K_per_cm3": 4.6e+20, "distance_to_the_next_conduction_band_of_its_spin_eV": 0.0, "hole_mass_mₑ": 9.8, "hole_masses_by_direction_mₑ": {"along c": 3.5, "along b": "over 50", "normal to the bc plane": "over 50"}, "hole_density_of_states_mass_mₑ": 11, "effective_density_of_valence_states_at_300_K_per_cm3": 9.2e+20, "distance_to_the_next_valence_band_of_its_spin_eV": 0.0}, "structure": {"cell": {"a": 5.061, "b": 6.879, "c": 7.094, "beta": 91.85}, "sites": [["Li", "2a", 0, 0, 0], ["Fe", "2e", 0.3193, 0.25, 0.2505], ["Mo", "2e", 0.5002, 0.25, 0.7632], ["O", "2e", 0.2467, 0.25, 0.9316], ["O", "2e", 0.3526, 0.25, 0.5389], ["O", "4f", 0.2975, 0.5396, 0.2058], ["Cl", "2e", 0.8119, 0.25, 0.2261]], "relaxed_in": "r²SCAN+U (U = 2.5 eV on Fe and 2.7 eV on Mo)", "starting_structure": "a measured one from the Crystallography Open Database"}, "ground_state": {"method": "r²SCAN+U", "program": "dft", "energy_above_hull_meV_per_atom": 0, "magnetic_order": "antiferromagnetic"}, "notes_on_the_results": {"notes": ["Electrons: 2.41 mₑ along b, 2.51 along c and over 230 normal to the bc plane, with a harmonic mean of 3.67. Their density-of-states mass, with all bands and valleys, is 6.99 mₑ. Two bands of one spin meet at the edge.", "Holes: 3.50 mₑ along c, 100 along b and 110 normal to the bc plane, with a harmonic mean of 9.84. Their density-of-states mass, with all bands and valleys, is 11.0 mₑ. At the edge's own wavevector, the next band of its spin lies 0.04 eV lower. Among the states within 0.1 eV of the edge, that vertical distance falls to zero.", "The magnetic cell is twice as large as the crystal's primitive cell. That folds the bands, so the next band can be the same one, brought from another wavevector."], "on_the_method": {"known_error": "We have no test on magnets or on bands as narrow as its electrons' and holes', whose masses depend strongly on the functional and the U, and whose real carriers often hop as small polarons."}}, "run_times": {"this_property": ["r²SCAN+U single point with band energies, 5 runs (32 atoms, 90 k-points, spin-polarised): from 29 s (bands at 36 k-points) to 1.8 min (bands at 320 k-points) on 16 vCPUs (AMD EPYC), summing to 5.4 min.", "BoltzTraP2, band interpolation and Boltzmann transport (32 atoms, 20 bands, 260 irreducible k-points): 5 s on 4 vCPUs (Intel Xeon).", "Together these used 87 vCPU-minutes."]}}